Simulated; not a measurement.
{"formula": "Fe5IrPt2", "space_group": "I4/mmm", "property": "Bader charges", "method": {"name": "r²SCAN, with Bader's analysis of the density", "program": "our DFT code", "known_error": "In our tests on over 100 crystals, our DFT code's and VASP's mean charges of an element differed by 0.01 e in the median, and by about 0.3 e at most, in perchlorates, where our DFT code's match a calculation with all the electrons."}, "notes": ["Sites are numbered by element in the order of the structure's list, and are given only where an element's atoms differ by 0.05 e or more.", "A Bader charge is not an oxidation state: in a salt it's usually smaller, and in an alloy it also counts how the atoms share the space.", "Our own script averages the atoms' charges, and gives any maximum of the density on a bond between two like atoms of a non-metal or metalloid to those atoms.", "Electrons between the atoms, as in an electride, count as an atom's unless the density has a maximum there.", "The values leave out spin–orbit coupling.", "The remaining notes are on the crystal's structure and ground state.", "r²SCAN puts the magnetic metals Cr, Fe and Co too low in energy beside many of their compounds, so one that has been made can seem unstable, most of all where that element is among its competing phases.", "The magnetic orders were compared without spin–orbit coupling, which is strong on Ir, and can change which is lowest.", "r²SCAN can give a metal moments that are too large, or that the real one lacks, and can choose the wrong order."], "structure": {"cell": {"a": 5.665, "c": 6.721}, "sites": [["Fe", "2a", 0, 0, 0], ["Fe", "8f", 0.25, 0.25, 0.25], ["Ir", "2b", 0, 0, 0.5], ["Pt", "4c", 0, 0.5, 0]], "relaxed_in": "r²SCAN", "starting_structure": "a calculated one from the Alexandria database"}, "values": {"mean_charges_e": {"Fe": 0.6, "Ir": -0.86, "Pt": -1.07}, "charges_of_unlike_sites_e": {"Fe1": 0.36, "Fe2": 0.66}, "mean_basin_volumes_Å3": {"Fe": 10.5, "Ir": 18.0, "Pt": 18.6}}, "ground_state": {"method": "r²SCAN", "program": "our DFT code", "energy_above_hull_meV_per_atom": 54, "magnetic_order": "ferromagnetic"}, "run_times": {"this_property": ["Our DFT code, r²SCAN single point with Bader charges (8 atoms, 864 k-points, spin-polarised): 86 s on 4 vCPUs (AMD EPYC)."]}}